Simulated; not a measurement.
{"formula": "CuSi64", "space_group": "R-3m", "property": "Bader charges", "method": {"name": "r²SCAN, with Bader's analysis of the density", "program": "our DFT code", "known_error": "In our tests on over 100 crystals, our DFT code's and VASP's mean charges of an element differed by 0.01 e in the median, and by about 0.3 e at most, in perchlorates, where our DFT code's match a calculation with all the electrons."}, "notes": ["Sites are numbered by element in the order of the structure's list, and are given only where an element's atoms differ by 0.05 e or more.", "A Bader charge is not an oxidation state: in a salt it's usually smaller, and in an alloy it also counts how the atoms share the space.", "Our own script averages the atoms' charges, and gives any maximum of the density on a bond between two like atoms of a non-metal or metalloid to those atoms.", "Electrons between the atoms, as in an electride, count as an atom's unless the density has a maximum there."], "values": {"mean_charges_e": {"Cu": -0.05, "Si": 0.0}, "charges_of_unlike_sites_e": {"Si1": 0.0, "Si2": 0.0, "Si3": 0.01, "Si4": 0.01, "Si5": 0.02, "Si6": -0.12, "Si7": 0.05, "Si8": 0.01, "Si9": 0.01, "Si10": 0.01}, "mean_basin_volumes_Å3": {"Cu": 13.5, "Si": 20.1}}, "structure": {"cell": {"a": 15.425, "c": 18.892}, "sites": [["Cu", "3a", 0, 0, 0], ["Si", "6c", 0, 0, 0.186], ["Si", "6c", 0, 0, 0.3113], ["Si", "18h", 0.0831, 0.9169, 0.3538], ["Si", "18h", 0.083, 0.917, 0.4787], ["Si", "18h", 0.0839, 0.9161, 0.8535], ["Si", "18h", 0.0867, 0.9133, 0.9783], ["Si", "18h", 0.1649, 0.8351, 0.6434], ["Si", "18h", 0.1665, 0.8335, 0.5189], ["Si", "36i", 0.0003, 0.2505, 0.8119], ["Si", "36i", 0.0004, 0.2501, 0.3128]], "relaxed_in": "r²SCAN", "starting_structure": "a calculated one from the Open Quantum Materials Database"}, "ground_state": {"method": "r²SCAN", "program": "our DFT code", "energy_above_hull_meV_per_atom": 30, "magnetic_order": "none"}, "notes_on_the_results": {"notes": ["The remaining notes are on the crystal's structure and ground state.", "The ground state's Fermi level lies about 0.2 eV above a gap of about 0.6 eV, with 1 electron between them for every 65 atoms."]}, "run_times": {"this_property": ["Our DFT code, r²SCAN single point with Bader charges (65 atoms, 196 k-points): 89 s on 16 vCPUs (AMD EPYC)."]}}